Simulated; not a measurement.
{"formula": "Ag2MnGeTe4", "space_group": "I-42m", "property": "magnetic ground state among collinear orders", "method": {"name": "r²SCAN+rVV10", "program": "dft", "known_error": "On insulators without a U in our tests, it told rightly whether a magnet has a net moment or is an antiferromagnet in 124 of 135, missed measured ordered moments by 0.4 μB on average, and gave an order to 9 of 22 that really have none. Its competing phases and elements may have used one too. Put on one zero, their energies agreed within 0.13 meV per atom in nine of ten, but about one magnetic run in fifty ended in another state."}, "notes": ["The moments are spins alone, and a site's is that within a sphere whose radius is about 0.4 of its atom's shortest bond.", "The values with spin–orbit coupling rest on a further run, with no atom moved and the spins started along c. All the others leave it out.", "The ground state's band edges weren't searched for again with spin–orbit coupling, so its gap with that may be too wide. The ground state's two gaps alone don't show whether spin–orbit coupling has inverted the bands."], "caution": "Some of these results are doubtful; see the notes after them.", "values": {"magnetic_order": "antiferromagnetic", "kind_of_order_is_decided_in_this_method": true, "net_moment_μB_per_formula_unit": 0.0, "site_moments_μB": {"Mn": [4.36, -4.36]}, "with_spin_orbit": {"sizes_of_spin_moments_μB": {"Mn": 4.35}}, "without_it_on_the_same_k_points": {"sizes_of_spin_moments_μB": {"Mn": 4.36}}, "list_of_orders": [{"order": "the ground state's order (spins opposed in half of the Mn–Mn pairs at 6.23 Å and half at 7.72 Å)", "energy_meV_per_magnetic_atom": -14.2}, {"order": "spins opposed in all of the Mn–Mn pairs at 6.23 Å and half at 7.72 Å", "energy_meV_per_magnetic_atom": -8.0}, {"order": "spins opposed in none of the Mn–Mn pairs at 6.23 Å and all at 7.72 Å", "energy_meV_per_magnetic_atom": -4.9}, {"order": "parallel spins", "energy_meV_per_magnetic_atom": 0}]}, "structure": {"cell": {"a": 6.229, "c": 12.689}, "sites": [["Ag", "4d", 0, 0.5, 0.25], ["Mn", "2a", 0, 0, 0], ["Ge", "2b", 0, 0, 0.5], ["Te", "8i", 0.241, 0.241, 0.3794]], "relaxed_in": "r²SCAN+rVV10", "starting_structure": "a calculated one from the Materials Project"}, "ground_state": {"method": "r²SCAN+rVV10", "program": "dft", "energy_above_hull_meV_per_atom": 39}, "notes_on_the_results": {"notes": ["By their coarse meshes of k-points, the list's energies can be several meV off.", "Spins are opposed in half of the Mn–Mn pairs at 6.23 Å and in half at 7.72 Å. The spins form alternating (101) layers, 5.6 Å apart. With its spins parallel, the net moment is 4.99 μB per formula unit, which counts the spin outside the spheres too.", "This is the lowest state found from four collinear starts. The list's distances and energies, per Mn, are from rougher runs with fewer k-points, on the structure relaxed from parallel spins. With the full k-points, and relaxed only where that promised a gain, this state lies 14.2 meV per Mn below parallel spins. Relaxing this order promised next to no gain, so its structure is the one to which the parallel start relaxed.", "Calculated moments can open a gap as narrow as this crystal's in one that is really a metal, as r²SCAN's do in TaSe₂, though a real gap may also be wider."]}}